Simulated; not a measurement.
{"formula": "Sr2Pt2Ge", "space_group": "Fdd2", "property": "surface energy and work function", "of": {"face": "(1 1 1)", "terminations": ["half a plane of SrPt, with Sr at 0.75 Å beneath it as cut", "half a plane of SrPt, with Sr at 0.41 Å beneath it as cut"]}, "method": {"name": "r²SCAN on a slab", "program": "dft", "known_error": "In our r²SCAN tests, work functions were 0.2 eV too low on average and up to 0.7 (37 faces of 16 crystals), and five elements' mean surface energies within 21% of measurement; compounds' are untested."}, "notes": ["The surface stress is rough: in our test on one face of a metal, it went from 0.8 to 1.9 N/m with the mesh and the thickness.", "The cut leaves half of one plane on each side, and a face that ends in a whole plane can have very different values.", "The cut breaks 16.4 Sr–Pt (3.12 to 3.25 Å), 11.3 Sr–Sr (3.68 to 3.84 Å), 9.2 Sr–Ge (3.30 to 3.65 Å), 2.0 Pt–Ge (2.54 to 2.55 Å) and 2.0 Pt–Pt (2.92 Å) bonds per nm², besides 3.1 Sr–Ge (3.75 Å) contacts, for the two new faces together.", "The slab's two sides differ, so its energy and stress are their means, and any pair of numbers is in the order of the terminations.", "The slab is bare and stoichiometric. A learned potential (PET-OMat) chose its cut and starting positions, from which r²SCAN relaxed it, with its middle held. A reconstruction may have been missed, and no other thickness was tried.", "The values leave out spin–orbit coupling."], "structure": {"cell": {"a": 10.074, "b": 15.968, "c": 5.889}, "sites": [["Sr", "16b", 0.0831, 0.203, 0], ["Pt", "16b", 0.0913, 0.1269, 0.4989], ["Ge", "8a", 0, 0, 0.2857]], "relaxed_in": "r²SCAN", "starting_structure": "a guess, made by putting other elements into another crystal's structure, and relaxing or resizing it with learned potentials", "slab": {"atoms": 60, "thickness_A": 14.5, "surface_cell": {"a": 9.44, "b": 11.13, "gamma": 68.6}}}, "values": {"mean_surface_energy_J_per_m2": 0.85, "work_function_eV": [2.56, 2.55], "mean_tensile_surface_stress_averaged_over_directions_N_per_m": 1.3, "outer_atoms_move_out_from_slab_middle_A": [{"Sr": 0.07, "Pt": -0.28}, {"Sr": -0.03, "Pt": -0.36}]}, "ground_state": {"method": "r²SCAN", "program": "dft", "energy_above_hull_meV_per_atom": 18, "magnetic_order": "none"}, "notes_on_the_results": {"notes": ["Another cut of this face gives 0.78 J/m², as the mean of its two sides."]}, "run_times": {"this_property": ["The learned potential PET-OMat, first guess at the structure, which DFT may not use (10 atoms): 10 s on 4 vCPUs (AMD EPYC).", "The learned potential PET-OMat, screening and relaxations of candidate slabs, 3 runs (at most 112 atoms): from 51 s (1 face) to 3.1 min (13 faces) on 16 vCPUs, summing to 4.9 min.", "r²SCAN relaxation in a fixed cell, 7 runs (cell with vacuum): from 50 s (20 atoms, 49 k-points, 6 steps) to 4.4 min (60 atoms, 20 k-points, 6 steps) on 16 vCPUs, summing to 17 min.", "r²SCAN single point, 14 runs: from 36 s (10 atoms, 900 k-points) to 7.5 min (60 atoms, 30 k-points, cell with vacuum) on 16 vCPUs, summing to 37 min.", "Together these used 16 vCPU-hours.", "These runs were for 7 cuts of its faces together."]}}